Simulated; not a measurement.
{"formula": "Na3YPu2Se6", "space_group": "C2/m", "property": "Bader charges", "method": {"name": "r²SCAN+rVV10, with Bader's analysis of the density", "program": "our DFT code", "known_error": "In our tests on over 100 crystals, our DFT code's and VASP's mean charges of an element differed by 0.01 e in the median, and by about 0.3 e at most, in perchlorates, where our DFT code's match a calculation with all the electrons."}, "notes": ["A Bader charge is not an oxidation state: in a salt it's usually smaller, and in an alloy it also counts how the atoms share the space.", "Our own script averages the atoms' charges, and gives any maximum of the density on a bond between two like atoms of a non-metal or metalloid to those atoms.", "The values leave out spin–orbit coupling.", "The remaining notes are on the crystal's structure and ground state.", "A partly filled 5f shell has several states in r²SCAN, and a calculation can end in one that is up to 0.1 eV per atom above the lowest, with another gap and another ranking of the magnetic orders.", "r²SCAN puts the filled 5f levels of plutonium too high and the empty ones too low, so the real gap may be much wider than r²SCAN's.", "r²SCAN+rVV10 can choose the wrong magnetic order, or give one to a crystal that really has none."], "caution": "The crystal's structure or ground state is in some doubt; see the notes after the results.", "structure": {"cell": {"a": 7.288, "b": 12.535, "c": 7.242, "beta": 109.51}, "sites": [["Na", "2a", 0, 0, 0], ["Na", "4g", 0, 0.3329, 0], ["Y", "2d", 0, 0.5, 0.5], ["Pu", "4h", 0, 0.1668, 0.5], ["Se", "4i", 0.2503, 0, 0.7347], ["Se", "8j", 0.2422, 0.3359, 0.7359]], "relaxed_in": "r²SCAN+rVV10", "starting_structure": "a calculated one from the Alexandria database"}, "values": {"mean_charges_e": {"Na": 0.86, "Y": 1.96, "Pu": 1.73, "Se": -1.33}, "mean_basin_volumes_Å3": {"Na": 9.6, "Y": 15.2, "Pu": 21.4, "Se": 37.5}}, "ground_state": {"method": "r²SCAN+rVV10", "program": "our DFT code", "energy_above_hull_meV_per_atom": 0, "magnetic_order": "ferromagnetic", "kind_of_order_is_decided_in_this_method": false}, "notes_on_the_results": {"notes": ["The remaining notes are on the crystal's structure and ground state.", "The ground state's moments on plutonium are the spins alone, without the orbital moments that spin–orbit coupling brings. The real moments on plutonium, and their order, may be quite different, or they may vanish.", "The magnetic order is undecided, since the lowest states are too close to rank with confidence.", "The gap depends on the order: in r²SCAN+rVV10 and on the same k-points, another state, with opposed spins and no net moment, has a gap that is 0.30 eV wider."]}, "run_times": {"this_property": ["Our DFT code, r²SCAN+rVV10 single point with Bader charges (12 atoms, 150 k-points, spin-polarised): 3.1 min on 16 vCPUs (Intel Xeon)."]}}